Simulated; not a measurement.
{"formula": "PtC10N2H8Br2Cl2", "space_group": "P-1", "property": "Bader charges", "method": {"name": "r²SCAN+rVV10, with Bader's analysis of the density", "program": "our DFT code", "known_error": "In our tests on over 100 crystals, our DFT code's and VASP's mean charges of an element differed by 0.01 e in the median, and by about 0.3 e at most, in perchlorates, where our DFT code's match a calculation with all the electrons."}, "notes": ["Sites are numbered by element in the order of the structure's list, and are given only where an element's atoms differ by 0.05 e or more.", "A Bader charge is not an oxidation state: in a salt it's usually smaller, and in an alloy it also counts how the atoms share the space.", "Our own script averages the atoms' charges, and gives any maximum of the density on a bond between two like atoms of a non-metal or metalloid to those atoms.", "The values leave out spin–orbit coupling.", "The remaining notes are on the crystal's structure and ground state.", "In a crystal of molecules, the gap in r²SCAN+rVV10 was typically 35 to 45% narrower than by G₀W₀ in our tests.", "With spin–orbit coupling a gap in r²SCAN+rVV10 is usually too narrow, so it needn't be nearer the real one than the gap without."], "structure": {"cell": {"a": 3.891, "b": 8.312, "c": 10.11, "alpha": 89.06, "beta": 81.56, "gamma": 78.19}, "sites": [["N", "2i", 0.0379, 0.8256, 0.1397], ["H", "2i", 0.0602, 0.5647, 0.8156], ["H", "2i", 0.1288, 0.3328, 0.9795], ["H", "2i", 0.1468, 0.4813, 0.3987], ["H", "2i", 0.1913, 0.9755, 0.272], ["Pt", "1a", 0, 0, 0], ["C", "2i", 0.0013, 0.5527, 0.2061], ["C", "2i", 0.0355, 0.3215, 0.8851], ["C", "2i", 0.1106, 0.5791, 0.327], ["C", "2i", 0.1369, 0.8549, 0.2576], ["C", "2i", 0.1702, 0.7335, 0.353], ["Br", "2i", 0.2839, 0.7815, 0.5216], ["Cl", "2i", 0.371, 0.8169, 0.8457]], "relaxed_in": "r²SCAN+rVV10", "starting_structure": "a measured one from the Crystallography Open Database"}, "values": {"mean_charges_e": {"N": -1.26, "H": 0.12, "Pt": 0.75, "C": 0.19, "Br": -0.03, "Cl": -0.53}, "charges_of_unlike_sites_e": {"H1": 0.13, "H2": 0.12, "H3": 0.1, "H4": 0.15, "C1": 0.0, "C2": 0.49, "C3": 0.01, "C4": 0.55, "C5": -0.09}, "mean_basin_volumes_Å3": {"N": 11.3, "H": 5.5, "Pt": 20.1, "C": 10.2, "Br": 34.1, "Cl": 29.2}}, "ground_state": {"method": "r²SCAN+rVV10", "program": "our DFT code", "energy_above_hull_meV_per_atom": 287, "magnetic_order": "none"}, "run_times": {"this_property": ["Our DFT code, r²SCAN+rVV10 single point with Bader charges (25 atoms, 160 k-points): 17 s on 16 vCPUs (AMD EPYC)."]}}